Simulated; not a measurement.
{"formula": "CaNi4C", "space_group": "P6/mmm", "property": "magnetic moments under pressure", "method": {"name": "r²SCAN, from cells of slightly less and more volume with the shape and atoms relaxed, at 0 K", "program": "dft", "known_error": "In our tests of r²SCAN on three strongly magnetic metals, the net moment's fall with pressure was within 12% of the measured one in two of them, but three times too small in YFe₂, and in 29 crystals whose d ln m/d ln V was 1 or more, another meta-GGA found no magnetic order in half, and typically differed by a factor of two in the rest."}, "caution": "The crystal's structure or ground state is in some doubt; see the notes after the results.", "values": {"log_moment_slope_with_log_volume": 8.69, "hydrostatic_bulk_modulus_GPa": 147}, "structure": {"cell": {"a": 5.014, "c": 6.62}, "sites": [["Ca", "1a", 0, 0, 0], ["Ca", "1b", 0, 0, 0.5], ["Ni", "2c", "1/3", "2/3", 0], ["Ni", "6i", 0.5, 0, 0.3053], ["C", "2d", "1/3", "2/3", 0.5]], "relaxed_in": "r²SCAN", "starting_structure": "a calculated one, made by putting other elements into a structure from the Materials Project or the Crystallography Open Database and relaxing it with the learned potential PET-OMat"}, "ground_state": {"method": "r²SCAN", "program": "dft", "energy_above_hull_meV_per_atom": 20, "magnetic_order": "antiferromagnetic"}, "notes_on_the_results": {"notes": ["With 2% less and more volume (steps of 0.02 in ln V), and the shape and atoms relaxed, in the same magnetic order, the pressure changes by +3.08 and −2.80 GPa, which is a bulk modulus of 147 GPa. Each 1% of volume changes a by 0.37% and c by 0.26%.", "The integral of the spin density's size, which is 0.14 μB per atom, changes by −19.24% when squeezed and by +15.52% when stretched, so d ln m/d ln V is 8.69.", "The remaining notes are on the crystal's structure and ground state.", "Only some starts reach its moments, and DFT often gives such a metal moments that the real one lacks, so this one's may not be real."]}, "run_times": {"this_property": ["r²SCAN relaxation in a fixed cell, 5 runs (24 atoms, 400 k-points, spin-polarised): from 42 s (1 step) to 77 s (3 steps) on 16 vCPUs (AMD EPYC), summing to 4.7 min."]}}